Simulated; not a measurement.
{"formula": "SrCrRhP2", "space_group": "I-4m2", "property": "plasma frequency and Fermi velocity", "method": {"name": "r²SCAN", "program": "The DFT code and BoltzTraP2 26.3.1", "known_error": "In our tests on 28 metals, its plasma frequencies missed the measured ones by 13% in the median and were mostly too high, most of all in the magnets Fe and FeSn, at 1.7 and 2.6 times the measured."}, "notes": ["BoltzTraP2 interpolated the bands from 126 irreducible k-points. The sums over the Fermi surface are at 300 K, without spin–orbit coupling. The plasma frequency is Drude's, unscreened. All electrons are taken to have one mean free path λ, which isn't calculated. Correlations that make electrons heavier are left out.", "These are the figures of the magnetic order that is given, and can change much with that order.", "The remaining notes are on the crystal's structure and ground state.", "r²SCAN can give a metal moments that are too large, or that the real one lacks, and can choose the wrong order."], "values": {"plasma_frequency_eV": 3.16, "rms_fermi_velocity_1e5_m_per_s": 4.59, "resistivity_times_mean_free_path_1e-16_ohm_m2": 23.1, "lowest_plasma_frequency_eV": 2.26, "highest_plasma_frequency_eV": 3.53, "resistivity_times_mean_free_path_along_best_axis_1e-16_ohm_m2": 19.1, "resistivity_times_mean_free_path_along_worst_axis_1e-16_ohm_m2": 40.1}, "structure": {"cell": {"a": 3.954, "c": 11.845}, "sites": [["Sr", "2a", 0, 0, 0], ["Cr", "2c", 0, 0.5, 0.25], ["Rh", "2d", 0, 0.5, 0.75], ["P", "4e", 0, 0, 0.3567]], "relaxed_in": "r²SCAN", "starting_structure": "a calculated one from the Alexandria database"}, "ground_state": {"method": "r²SCAN", "program": "dft", "energy_above_hull_meV_per_atom": 0, "magnetic_order": "antiferromagnetic"}, "notes_on_the_results": {"notes": ["The plasma frequency is 3.53 eV in the ab plane and 2.26 along c, with a root mean square of 3.16. On their own k-mesh, these sums have 0.34 states per eV and atom at the Fermi level.", "The resistivity times λ is 19.1 × 10⁻¹⁶ Ω m² in the ab plane and 40.1 along c, with a harmonic mean of 23.1."]}, "run_times": {"this_property": ["r²SCAN single point with band energies, 3 runs (10 atoms, 486 k-points, spin-polarised): from 16 s (bands at 56 k-points) to 52 s (bands at 320 k-points) on 16 vCPUs (AMD EPYC), summing to 96 s.", "BoltzTraP2, band interpolation and Boltzmann transport, 2 runs (10 atoms, 10 bands): 4 s (56 irreducible k-points) and 4 s (126 irreducible k-points) on 4 vCPUs (AMD EPYC).", "Together these used 26 vCPU-minutes."]}}